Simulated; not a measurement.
{"material": "amorphous SiO₂/largely crystalline HfO₂ with an oxide layer of 50% Sm and 50% Ti", "family": "dipole layers between amorphous silica and largely crystalline hafnia", "design": {"dopant": "Ti", "codopant": "Sm", "share": 50}, "added_cations_1e14_per_cm2": {"Sm": 3.63, "Ti": 3.63}, "method": "Learned potentials made this structure. NEP89 quenched the two films, and PET-MAD relaxed them, and then, with every mass set to 25 u, melted the middle of the stack at 5000 K, held it at 3200 K for 4.5 ps, cooled it to 1400 K in 9 ps and then to 100 K, and relaxed it. r²SCAN in our DFT code at 500 eV (PAW, Γ point, dipole correction) then relaxed it for up to 12 steps, towards 0.12 eV/Å. Atoms tagged 0 stayed where the potentials put them, and those tagged 2 moved as one body. The undoped stacks' and crystalline oxides' values were calculated beforehand in our DFT code, with the same PAW files. A threshold shift is the vacuum step of a blank, which is the same stack with a layer of HfO₂, less this stack's. The learned potential is poor for open 4f shells, so it melted Y in place of Sm, and only the DFT relaxation tells the two apart. There Sm is trivalent, with its 4f electrons held in the core, so their levels are left out of the gap.", "check_against_measurements": "This method missed its check: for six elements, differences between mean shifts were 0.32 V off, where 0.25 was allowed and predicting no change gives 0.44. That supports a large change's direction, and not its size. The other quantities are unchecked. No measured shift was compared for Sm. Measured with Ti alone, in other stacks: about +0.25 V for 1 nm of its oxide (Maeng et al., Applied Physics Letters 96, 082905, 2010).", "limits": "There is no silicon channel, gate metal or fixed charge, and the layer was put at the interface by hand. The potentials have no explicit long-range electrostatics. PET-MAD's energies favour large dipoles more than r²SCAN's do, so it probably exaggerates differences between layers. The slab's free faces can set its gap. The melt's height is fixed by an assumed volume for each oxide, which the added thickness mostly repeats.", "note": "This is one small glass. Its step scatters from glass to glass by 0.6 to 1.2 V, depending on the layer, so only the mean of many is a prediction. A state's shares are as our DFT code divides it among the atoms, and another division would give other shares.", "caution": "Some of these results are doubtful; see the notes after them.", "zero_of_the_shifts": "The blank only adds HfO₂ to HfO₂, which should shift nothing, yet its vacuum step lies 0.26 ± 0.05 V from that of the stack with no layer, for an unknown cause. So the zero of these shifts is unsure by about that much, and those from the blank were mostly more negative than the measured ones. This layer's mean shift is negative from the blank and positive from the stack with no layer, so the calculation doesn't show which way it moves a threshold.", "threshold_shift_of_all_cells_V": {"mean": -0.202, "standard_error": 0.065, "cells": 126, "mean_from_the_stack_with_no_layer": 0.062}, "r2SCAN": {"vacuum_step_hafnia_less_silica_eV": -1.967, "slab_gap_eV": 3.38, "highest_filled_state_shares": {"O": 0.95, "Si": 0.02, "Hf": 0.0, "Ti": 0.01, "Sm": 0.01}, "lowest_empty_state_shares": {"O": 0.19, "Si": 0.0, "Hf": 0.05, "Ti": 0.76, "Sm": 0.0}, "threshold_shift_V": 0.397, "largest_force_left_eV_per_angstrom": 0.115, "dopants": {"Sm": {"effective_coordination_number": 4.97, "oxygen_bond_angstrom": 2.291, "share_of_its_oxygens_on_Si": 0.44, "share_of_its_oxygens_on_Hf": 0.5}, "Ti": {"effective_coordination_number": 4.21, "oxygen_bond_angstrom": 1.849, "share_of_its_oxygens_on_Si": 0.29, "share_of_its_oxygens_on_Hf": 0.53}}, "Si_O_Si_bridges": 40, "oxygens_on_one_Si": 16, "O_O_bonds": 0}, "structure_from_the_learned_potentials": {"cell_angstrom": [10.5, 10.5, 29.0], "elements": "O Si Si O O Si Si O O Si O O O O O O Si Si O O O O O Si O O O O O Si O O Si Si Si O O O O O Si O Si O O Si O Si O O O O O O Si Si Si O Si O Si O O O O O Si Si Si O O O O O O O Hf O O Hf Hf O Hf O Hf O O Hf O O O Hf O O Hf O Hf O O Hf O O O O Hf O O O Hf Hf O O O Hf O Hf O Hf O O O Hf O Hf O Hf O O O Hf O O Hf O O Hf O Hf O O O Hf O O O Ti O O O O O O O Sm O Ti O O Sm O Ti O O Sm Sm Ti", "tags": "0111011010010010000011001111000001011000110100110100011000110100110110001221211212112121121222211112112222122112222121112112211212111221221121221111111111111111111111", "positions_angstrom": [[3.617, 1.126, 7.297], [9.853, 2.848, 10.787], [7.094, 1.906, 10.968], [7.617, 0.785, 9.868], [2.63, 7.328, 5.471], [7.23, 6.691, 11.792], [2.024, 1.888, 11.384], [6.095, 4.151, 5.708], [6.278, 1.141, 12.089], [1.507, 3.139, 6.093], [9.418, 0.23, 5.924], [1.92, 8.151, 9.939], [2.141, 4.634, 5.854], [0.182, 6.115, 5.916], [6.17, 2.925, 10.084], [10.441, 2.784, 5.761], [6.279, 2.517, 5.898], [1.749, 6.162, 6.247], [7.219, 9.412, 6.776], [8.988, 1.961, 7.847], [1.572, 0.375, 11.797], [8.542, 6.504, 10.878], [2.459, 2.173, 5.197], [8.832, 9.543, 6.877], [3.727, 2.786, 15.176], [4.495, 8.739, 10.852], [0.562, 6.056, 10.619], [0.579, 8.228, 12.198], [9.32, 8.074, 6.481], [2.61, 7.685, 8.566], [4.846, 8.746, 6.237], [6.202, 2.205, 7.497], [6.778, 5.261, 6.698], [3.377, 9.669, 14.934], [9.443, 6.507, 6.852], [10.13, 1.446, 9.994], [8.442, 2.625, 11.584], [1.699, 2.822, 7.688], [9.465, 6.393, 8.484], [7.808, 2.2, 5.446], [0.15, 7.669, 16.872], [5.943, 6.586, 10.795], [3.26, 8.761, 6.014], [9.545, 4.151, 9.872], [5.09, 1.649, 5.181], [9.194, 1.832, 6.222], [2.746, 1.854, 9.9], [1.429, 7.266, 11.211], [9.324, 9.931, 8.376], [7.271, 8.154, 12.592], [3.969, 6.852, 8.88], [2.619, 8.9, 7.492], [6.53, 4.688, 8.198], [7.367, 6.903, 15.398], [2.565, 2.162, 14.252], [3.077, 2.262, 8.324], [6.088, 8.315, 7.144], [6.265, 6.781, 6.653], [9.629, 5.763, 9.954], [0.788, 2.973, 11.516], [3.602, 1.123, 5.666], [2.959, 2.343, 12.658], [8.343, 5.433, 6.353], [1.749, 6.509, 7.854], [2.425, 8.507, 14.232], [9.268, 7.564, 17.829], [5.746, 3.326, 8.575], [8.995, 0.86, 9.028], [5.064, 7.597, 9.882], [5.972, 8.356, 8.776], [3.092, 10.142, 5.164], [4.138, 3.494, 8.424], [1.46, 4.051, 18.113], [0.265, 7.917, 21.813], [0.314, 9.668, 23.768], [9.308, 9.572, 19.695], [1.68, 9.667, 22.293], [1.052, 6.339, 17.086], [6.601, 1.063, 18.189], [6.928, 2.66, 22.311], [0.025, 7.979, 19.709], [5.517, 0.915, 21.823], [4.346, 4.605, 15.721], [6.684, 2.672, 20.178], [9.52, 4.411, 23.403], [1.443, 2.69, 20.192], [8.372, 9.664, 23.833], [0.094, 4.419, 19.659], [7.212, 5.5, 12.868], [8.04, 4.41, 22.024], [4.875, 9.454, 14.361], [6.928, 6.161, 22.311], [3.115, 9.665, 23.827], [8.374, 6.164, 23.833], [1.679, 2.666, 22.29], [2.532, 0.46, 14.415], [5.087, 7.892, 19.759], [1.416, 1.076, 18.273], [6.718, 4.411, 18.244], [6.932, 9.662, 22.307], [3.304, 7.89, 18.664], [4.129, 9.758, 19.89], [5.558, 2.66, 23.784], [5.513, 4.41, 21.825], [1.678, 6.167, 22.293], [2.794, 7.917, 22.009], [9.361, 6.183, 19.953], [8.043, 7.912, 22.02], [9.518, 7.913, 23.403], [5.291, 4.342, 19.698], [6.663, 6.14, 20.188], [5.514, 7.906, 21.824], [8.373, 2.66, 23.836], [9.521, 0.914, 23.402], [5.559, 6.158, 23.784], [2.683, 9.845, 18.391], [0.263, 4.415, 21.811], [5.26, 0.943, 19.717], [9.082, 1.005, 18.088], [0.887, 8.758, 17.853], [0.316, 2.666, 23.768], [7.964, 2.699, 18.571], [3.826, 1.116, 18.211], [4.262, 4.414, 23.405], [5.558, 9.662, 23.774], [2.793, 5.937, 18.291], [4.155, 5.971, 19.87], [2.797, 0.914, 22.007], [9.409, 2.682, 19.971], [4.262, 7.913, 23.405], [4.234, 6.304, 16.889], [6.618, 9.692, 20.057], [10.486, 0.881, 19.656], [2.793, 4.419, 22.009], [0.314, 6.164, 23.769], [7.758, 9.874, 18.231], [0.268, 0.92, 21.811], [4.263, 0.913, 23.404], [9.154, 4.702, 15.034], [1.397, 6.161, 19.987], [8.045, 0.913, 22.016], [7.899, 6.1, 18.568], [3.116, 2.665, 23.82], [3.116, 6.167, 23.824], [1.366, 9.656, 20.158], [2.718, 2.575, 18.723], [6.464, 7.796, 18.209], [4.078, 2.7, 20.072], [1.141, 2.651, 14.765], [2.358, 5.268, 14.892], [10.318, 7.97, 15.371], [7.43, 9.47, 16.295], [3.527, 9.431, 16.512], [0.515, 4.318, 15.912], [4.623, 6.392, 14.355], [1.003, 9.762, 13.116], [6.226, 4.239, 15.434], [9.959, 10.213, 13.7], [8.532, 8.741, 14.539], [2.624, 6.586, 12.098], [2.94, 6.652, 13.882], [3.908, 4.051, 17.931], [9.208, 4.399, 18.065], [5.569, 7.929, 16.09], [5.65, 9.669, 12.308], [7.523, 5.234, 14.643]]}, "structure_after_r2SCAN": {"cell_angstrom": [10.5, 10.5, 29.0], "elements": "O Si Si O O Si Si O O Si O O O O O O Si Si O O O O O Si O O O O O Si O O Si Si Si O O O O O Si O Si O O Si O Si O O O O O O Si Si Si O Si O Si O O O O O Si Si Si O O O O O O O Hf O O Hf Hf O Hf O Hf O O Hf O O O Hf O O Hf O Hf O O Hf O O O O Hf O O O Hf Hf O O O Hf O Hf O Hf O O O Hf O Hf O Hf O O O Hf O O Hf O O Hf O Hf O O O Hf O O O Ti O O O O O O O Sm O Ti O O Sm O Ti O O Sm Sm Ti", "tags": "0111011010010010000011001111000001011000110100110100011000110100110110001221211212112121121222211112112222122112222121112112211212111221221121221111111111111111111111", "positions_angstrom": [[3.617, 1.126, 7.297], [9.958, 2.83, 10.738], [7.163, 2.005, 10.984], [7.658, 0.801, 9.936], [2.63, 7.328, 5.471], [7.263, 6.545, 11.716], [2.095, 1.842, 11.352], [6.095, 4.151, 5.708], [6.372, 1.303, 12.157], [1.507, 3.139, 6.093], [9.418, 0.23, 5.924], [1.909, 8.139, 9.94], [2.141, 4.634, 5.854], [0.182, 6.115, 5.916], [6.209, 2.959, 10.078], [10.441, 2.784, 5.761], [6.279, 2.517, 5.898], [1.749, 6.162, 6.247], [7.219, 9.412, 6.776], [8.988, 1.961, 7.847], [1.634, 0.326, 11.737], [8.573, 6.336, 10.829], [2.459, 2.173, 5.197], [8.832, 9.543, 6.877], [3.898, 2.572, 15.117], [4.491, 8.72, 10.838], [0.597, 6.002, 10.609], [0.663, 8.121, 12.251], [9.32, 8.074, 6.481], [2.61, 7.685, 8.566], [4.846, 8.746, 6.237], [6.202, 2.205, 7.497], [6.778, 5.261, 6.698], [3.656, 9.506, 14.774], [9.443, 6.507, 6.852], [10.18, 1.406, 9.979], [8.541, 2.705, 11.541], [1.699, 2.822, 7.688], [9.465, 6.393, 8.484], [7.808, 2.2, 5.446], [0.485, 7.481, 16.725], [5.956, 6.558, 10.754], [3.26, 8.761, 6.014], [9.698, 4.081, 9.747], [5.09, 1.649, 5.181], [9.194, 1.832, 6.222], [2.788, 1.807, 9.874], [1.478, 7.198, 11.191], [9.324, 9.931, 8.376], [7.423, 7.99, 12.518], [3.969, 6.852, 8.88], [2.619, 8.9, 7.492], [6.53, 4.688, 8.198], [7.716, 6.54, 15.374], [2.75, 1.982, 14.168], [3.077, 2.262, 8.324], [6.088, 8.315, 7.144], [6.265, 6.781, 6.653], [9.695, 5.686, 9.896], [0.876, 2.935, 11.502], [3.602, 1.123, 5.666], [3.092, 2.259, 12.586], [8.343, 5.433, 6.353], [1.749, 6.509, 7.854], [2.702, 8.343, 14.102], [9.576, 7.437, 17.641], [5.746, 3.326, 8.575], [9.01, 0.86, 9.029], [5.061, 7.581, 9.868], [5.972, 8.356, 8.776], [3.092, 10.142, 5.164], [4.138, 3.494, 8.424], [1.811, 3.874, 17.984], [0.596, 7.72, 21.616], [0.644, 9.472, 23.571], [9.652, 9.37, 19.53], [2.01, 9.47, 22.096], [1.353, 6.164, 17.075], [6.953, 0.849, 17.991], [7.259, 2.463, 22.115], [0.368, 7.78, 19.521], [5.848, 0.718, 21.626], [4.551, 4.402, 15.553], [7.026, 2.474, 19.969], [9.851, 4.214, 23.207], [1.768, 2.479, 20.011], [8.703, 9.468, 23.636], [0.415, 4.236, 19.465], [7.215, 5.332, 12.758], [8.37, 4.213, 21.828], [5.148, 9.333, 14.19], [7.259, 5.964, 22.114], [3.446, 9.468, 23.631], [8.705, 5.967, 23.636], [2.01, 2.469, 22.094], [2.789, 0.281, 14.253], [5.418, 7.704, 19.58], [1.758, 0.889, 18.099], [7.062, 4.215, 18.042], [7.262, 9.465, 22.11], [3.638, 7.701, 18.496], [4.475, 9.57, 19.716], [5.889, 2.463, 23.587], [5.844, 4.213, 21.628], [2.009, 5.97, 22.096], [3.125, 7.72, 21.812], [9.69, 5.984, 19.705], [8.374, 7.715, 21.823], [9.849, 7.716, 23.206], [5.638, 4.145, 19.501], [7.011, 5.936, 19.98], [5.845, 7.709, 21.628], [8.704, 2.463, 23.64], [9.851, 0.717, 23.205], [5.89, 5.962, 23.587], [3.021, 9.661, 18.223], [0.594, 4.219, 21.615], [5.608, 0.747, 19.516], [9.433, 0.79, 17.905], [1.202, 8.632, 17.637], [0.646, 2.469, 23.572], [8.3, 2.486, 18.355], [4.176, 0.923, 18.036], [4.592, 4.217, 23.209], [5.889, 9.466, 23.578], [3.12, 5.738, 18.169], [4.505, 5.777, 19.706], [3.128, 0.718, 21.81], [9.741, 2.502, 19.753], [4.592, 7.716, 23.209], [4.476, 6.099, 16.704], [6.96, 9.491, 19.865], [10.824, 0.684, 19.465], [3.124, 4.222, 21.812], [0.645, 5.967, 23.573], [8.119, 9.654, 18.051], [0.598, 0.723, 21.614], [4.594, 0.716, 23.207], [9.315, 4.314, 14.675], [1.733, 5.976, 19.86], [8.376, 0.716, 21.82], [8.204, 5.922, 18.329], [3.447, 2.469, 23.623], [3.447, 5.97, 23.628], [1.703, 9.455, 19.967], [3.06, 2.381, 18.56], [6.788, 7.602, 18.037], [4.421, 2.505, 19.901], [1.312, 2.389, 14.684], [2.581, 5.08, 14.722], [10.697, 7.556, 15.182], [7.785, 9.24, 16.116], [3.807, 9.276, 16.347], [0.674, 4.154, 15.762], [4.842, 6.183, 14.163], [1.263, 9.677, 13.083], [6.402, 3.95, 15.278], [10.312, 10.142, 13.846], [8.899, 8.459, 14.329], [2.728, 6.483, 11.966], [3.149, 6.484, 13.731], [4.254, 3.863, 17.779], [9.559, 4.197, 17.812], [5.867, 7.726, 15.864], [5.923, 9.696, 12.112], [7.694, 4.931, 14.471]]}, "notes_on_the_results": {"known_limit": "Where our DFT code holds a lanthanide's 4f shell in the core, it uses pslibrary's PAW files with an added f projector. That projector was set by agreement with VASP, so a repeat in VASP isn't wholly independent. "}, "run_times": ["melt and quench of 2 cells with the learned potential PET-MAD, 64 runs (166 atoms): 2,433 to 7,972 s each on 4 vCPUs (AMD EPYC, Intel Xeon).", "r²SCAN relaxation in our DFT code, 128 runs (166 atoms): 126 to 1,040 s each on 16 vCPUs (AMD EPYC, Intel Xeon).", "HSE06 single point in our DFT code, 4 runs (166 atoms): 474 to 921 s each on 16 vCPUs (AMD EPYC)."]}